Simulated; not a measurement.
{"formula": "Tl3SbS3", "space_group": "R3m", "property": "electric field gradients and quadrupole couplings", "method": {"name": "r²SCAN+rVV10", "program": "dft", "known_error": "In our tests on 74 crystals, 83 quadrupole couplings of various elements lay typically 10% from the measured ones, and within 25% four times in five, though small ones can be far off."}, "notes": ["The gradients are for atoms at rest. Vzz is the tensor's principal value of largest size. A coupling is the size of eQVzz/h, for the isotope's tabulated quadrupole moment Q (Stone, IAEA, INDC(NDS)-0833, 2021).", "Spin–orbit coupling is left out, which can move the gradients at and beside Tl and Sb. In our tests it moved some heavy elements' by next to nothing, and Bi's in Bi₂Se₃ by over half.", "We haven't compared a gradient at Tl with measurement, so the known error doesn't cover it.", "The remaining notes are on the crystal's structure and ground state.", "The gap in r²SCAN+rVV10 is typically 20 to 30% too narrow, by our tests.", "With spin–orbit coupling a gap in r²SCAN+rVV10 is usually too narrow, so it needn't be nearer the real one than the gap without."], "structure": {"cell": {"a": 9.525, "c": 7.39}, "sites": [["Tl", "9b", 0.128, 0.872, 0], ["Sb", "3a", 0, 0, 0.5694], ["S", "9b", 0.13, 0.87, 0.411]], "relaxed_in": "r²SCAN+rVV10", "starting_structure": "a calculated one from the Materials Project"}, "values": {"sites": {"Tl": {"Vzz_1e21_V_per_m2": -11.6, "asymmetry": 0.26}, "Sb": {"Vzz_1e21_V_per_m2": -25.0, "asymmetry": 0.0, "Vzz_axis": "along c", "isotope": "121Sb", "quadrupole_coupling_size_MHz": 329, "highest_NQR_line_MHz": 98.6}, "S": {"Vzz_1e21_V_per_m2": 10.3, "asymmetry": 0.31, "isotope": "33S", "quadrupole_coupling_size_MHz": 17.3, "highest_NQR_line_MHz": 8.8}}}, "ground_state": {"method": "r²SCAN+rVV10", "program": "dft", "energy_above_hull_meV_per_atom": 0, "magnetic_order": "none"}, "notes_on_the_results": {"notes": ["By Löwdin's projections, Sb's p orbital along the axis of Vzz holds 1.02 electrons, and the two across it 0.74 each on average. These counts move charge from anions to cations, so they compare only between sites with like neighbours, and to about 0.03 electron. In our tests such counts followed large changes of a gradient, but not always those of about 10%."]}, "run_times": {"this_property": ["r²SCAN+rVV10 single point with electric field gradients (7 atoms, 6×6×6 k-mesh): 12 s on 4 vCPUs (AMD EPYC).", "r²SCAN+rVV10 single point (7 atoms, 6×6×6 k-mesh): 18 s on 4 vCPUs (AMD EPYC).", "Together these used 2.0 vCPU-minutes."]}}